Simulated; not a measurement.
{"material": "amorphous Al₀.₉Mg₀.₁O₁.₄₅ on GaN", "family": "amorphous insulators on GaN and silicon carbide", "design": {"channel": "GaN", "host": "Al", "guest": "Mg", "share": 0.1, "nitrogen": 0}, "what": "one periodic stack of amorphous Al₀.₉Mg₀.₁O₁.₄₅ and GaN(0001), with two interfaces", "formula": "Al48Ga120Mg5H18N120O86", "method": "Quenched from the melt with the learned potential PET-MAD, and partly relaxed in r²SCAN with the channel's inner planes held. The barriers use this stack's line-up, HSE06 edges for the channel, and dielectric-dependent PBE0 edges for the vibrating glass. The channel is two mirrored halves, whose backs are capped with hydrogen and face each other across a gap.", "check_against_measurements": {"summary": "Barriers for holes were compared with 18 photoemission values from three groups, mostly of simple oxides on GaN. A change of insulator within one group's values was 0.63 eV off, against 1.03 eV for predicting no change, but among the metal oxides alone it was hardly better than predicting no change. Barriers for electrons failed the same check (1.6 eV off, no better than no change), and oxynitrides, the interface's own dipole and the other properties are unchecked.", "properties": {"barrier for holes": {"bar": "missed, with an error in a change of 0.63 eV, where 0.5 was allowed and predicting no change gives 1.03", "least_change_taken_as_resolved": "0.65 eV"}}, "failed": {"barrier for electrons": "an error in a change of 1.63 eV, against a bar of 0.50 and 1.60 for predicting no change"}}, "known_limit": "Against 12 measured cases on GaN and SiC, ten of this method's conduction edges were within about 0.8 eV, as often high as low. MgO's was about 3 eV too low, and that of an oxide of Al and Ti 1.5 eV too high. So a change in the barrier for electrons between insulators was no better than predicting none.", "caveats": ["By our own rule, a cell is partly crystallised if its cations' strongest Bragg peak is over half a perfect crystal's. Glassy ones have 0.15 to 0.4 of it, and some lie between.", "The hybrid's gaps of these glasses can miss those of real films by about 2 eV either way. Silica's is 9.9 eV against a measured 8.9 (Afanas'ev and Stesmans, 2000), and MgO's barriers on GaN are 2.3 eV for holes and 0.1 for electrons, against a measured 1.2 and 2.8 (Supardan and colleagues, 2019)."], "against_photoemission": "This very pair wasn't compared. In the check's Al₂O₃ on GaN, the insulator's conduction edge over the channel's valence edge is 0.13 eV above the median of 3 series of measurements (whose values span 0.8 eV), and the barrier for holes is within 0.1 eV of the median of 2 series of measurements (whose values span 0.8 eV). This design may miss by another amount.", "quench_ps": 14.1, "partly_crystallised": false, "strongest_bragg_peak_of_the_cations": 0.308, "barriers_ev": {"electrons": 2.836, "holes": 1.094}, "r2scan_gap_at_one_k_point_ev": 1.395, "largest_force_left_ev_angstrom": 0.114, "structure_from_learned_potential": {"lattice_angstrom": [[9.567, 5.524, 0.0], [-9.567, 5.524, 0.0], [0.0, 0.0, 45.706]], "sites_fractional": [["Ga", 0.9921, 0.4997, 0.614], ["Ga", 0.1666, 0.836, 0.6138], ["Ga", 0.9972, 0.9987, 0.6098], ["Ga", 0.1609, 0.3339, 0.6114], ["Ga", 0.3248, 0.6643, 0.6131], ["Ga", 0.3402, 0.1744, 0.6166], ["Ga", 0.4923, 0.5026, 0.6135], ["Ga", 0.661, 0.8317, 0.6124], ["Ga", 0.5018, 0.0042, 0.6139], ["Ga", 0.6671, 0.3362, 0.6127], ["Ga", 0.8309, 0.6651, 0.6125], ["Ga", 0.8267, 0.1642, 0.6131], ["N", 0.1615, 0.6676, 0.5998], ["N", 0.3349, 0.0057, 0.6013], ["N", 0.1699, 0.1688, 0.6007], ["N", 0.3264, 0.5, 0.5984], ["N", 0.4923, 0.8329, 0.5997], ["N", 0.4996, 0.3392, 0.5999], ["N", 0.663, 0.6657, 0.6002], ["N", 0.8284, 0.9977, 0.5985], ["N", 0.6649, 0.1679, 0.5989], ["N", 0.8312, 0.5015, 0.5985], ["N", 0.9981, 0.8322, 0.5989], ["N", 0.9924, 0.3315, 0.5991], ["Ga", 0.1659, 0.6666, 0.5571], ["Ga", 0.3338, 0.0014, 0.5577], ["Ga", 0.1687, 0.1675, 0.5571], ["Ga", 0.3329, 0.5004, 0.5563], ["Ga", 0.4985, 0.8334, 0.5569], ["Ga", 0.4998, 0.334, 0.5573], ["Ga", 0.6662, 0.6663, 0.557], ["Ga", 0.8322, 0.9998, 0.5562], ["Ga", 0.6666, 0.1668, 0.5566], ["Ga", 0.8333, 0.4999, 0.5565], ["Ga", 1.0, 0.8323, 0.5564], ["Ga", 0.9984, 0.3332, 0.5567], ["N", 0.0, 0.5, 0.543], ["N", 0.1667, 0.8333, 0.543], ["N", 0.0, 0.0, 0.543], ["N", 0.1667, 0.3333, 0.543], ["N", 0.3333, 0.6667, 0.543], ["N", 0.3333, 0.1667, 0.543], ["N", 0.5, 0.5, 0.543], ["N", 0.6667, 0.8333, 0.543], ["N", 0.5, 0.0, 0.543], ["N", 0.6667, 0.3333, 0.543], ["N", 0.8333, 0.6667, 0.543], ["N", 0.8333, 0.1667, 0.543], ["Ga", 0.0, 0.5, 0.5002], ["Ga", 0.1667, 0.8333, 0.5002], ["Ga", 0.0, 0.0, 0.5002], ["Ga", 0.1667, 0.3333, 0.5002], ["Ga", 0.3333, 0.6667, 0.5002], ["Ga", 0.3333, 0.1667, 0.5002], ["Ga", 0.5, 0.5, 0.5002], ["Ga", 0.6667, 0.8333, 0.5002], ["Ga", 0.5, 0.0, 0.5002], ["Ga", 0.6667, 0.3333, 0.5002], ["Ga", 0.8333, 0.6667, 0.5002], ["Ga", 0.8333, 0.1667, 0.5002], ["N", 0.1667, 0.6667, 0.4862], ["N", 0.3333, 1.0, 0.4862], ["N", 0.1667, 0.1667, 0.4862], ["N", 0.3333, 0.5, 0.4862], ["N", 0.5, 0.8333, 0.4862], ["N", 0.5, 0.3333, 0.4862], ["N", 0.6667, 0.6667, 0.4862], ["N", 0.8333, 1.0, 0.4862], ["N", 0.6667, 0.1667, 0.4862], ["N", 0.8333, 0.5, 0.4862], ["N", 0.0, 0.8333, 0.4862], ["N", 1.0, 0.3333, 0.4862], ["Ga", 0.1667, 0.6667, 0.4434], ["Ga", 0.3333, 1.0, 0.4434], ["Ga", 0.1667, 0.1667, 0.4434], ["Ga", 0.3333, 0.5, 0.4434], ["Ga", 0.5, 0.8333, 0.4434], ["Ga", 0.5, 0.3333, 0.4434], ["Ga", 0.6667, 0.6667, 0.4434], ["Ga", 0.8333, 1.0, 0.4434], ["Ga", 0.6667, 0.1667, 0.4434], ["Ga", 0.8333, 0.5, 0.4434], ["Ga", 0.0, 0.8333, 0.4434], ["Ga", 1.0, 0.3333, 0.4434], ["N", 0.0, 0.5, 0.4294], ["N", 0.1667, 0.8333, 0.4294], ["N", 0.0, 0.0, 0.4294], ["N", 0.1667, 0.3333, 0.4294], ["N", 0.3333, 0.6667, 0.4294], ["N", 0.3333, 0.1667, 0.4294], ["N", 0.5, 0.5, 0.4294], ["N", 0.6667, 0.8333, 0.4294], ["N", 0.5, 0.0, 0.4294], ["N", 0.6667, 0.3333, 0.4294], ["N", 0.8333, 0.6667, 0.4294], ["N", 0.8333, 0.1667, 0.4294], ["Ga", 0.0, 0.5, 0.3866], ["Ga", 0.1667, 0.8333, 0.3866], ["Ga", 0.0, 0.0, 0.3866], ["Ga", 0.1667, 0.3333, 0.3866], ["Ga", 0.3333, 0.6667, 0.3866], ["Ga", 0.3333, 0.1667, 0.3866], ["Ga", 0.5, 0.5, 0.3866], ["Ga", 0.6667, 0.8333, 0.3866], ["Ga", 0.5, 0.0, 0.3866], ["Ga", 0.6667, 0.3333, 0.3866], ["Ga", 0.8333, 0.6667, 0.3866], ["Ga", 0.8333, 0.1667, 0.3866], ["N", 0.1667, 0.6667, 0.3726], ["N", 0.3333, 1.0, 0.3726], ["N", 0.1667, 0.1667, 0.3726], ["N", 0.3333, 0.5, 0.3726], ["N", 0.5, 0.8333, 0.3726], ["N", 0.5, 0.3333, 0.3726], ["N", 0.6667, 0.6667, 0.3726], ["N", 0.8333, 1.0, 0.3726], ["N", 0.6667, 0.1667, 0.3726], ["N", 0.8333, 0.5, 0.3726], ["N", 0.0, 0.8333, 0.3726], ["N", 1.0, 0.3333, 0.3726], ["H", 0.3333, 1.0, 0.3503], ["H", 0.1667, 0.1667, 0.3503], ["H", 0.3333, 0.5, 0.3503], ["H", 0.5, 0.8333, 0.3503], ["H", 0.6667, 0.6667, 0.3503], ["H", 0.6667, 0.1667, 0.3503], ["H", 0.8333, 0.5, 0.3503], ["H", 0.0, 0.8333, 0.3503], ["H", 1.0, 0.3333, 0.3503], ["Ga", 0.0032, 0.5025, 0.9998], ["Ga", 0.177, 0.8342, 0.0014], ["Ga", 0.0061, 0.0036, 0.0007], ["Ga", 0.1704, 0.3323, 0.0008], ["Ga", 0.3348, 0.659, 0.9982], ["Ga", 0.3356, 0.1642, 0.0024], ["Ga", 0.5001, 0.5012, 0.9998], ["Ga", 0.6742, 0.8358, 0.0001], ["Ga", 0.5115, 0.0066, 0.0007], ["Ga", 0.6748, 0.3346, 0.0001], ["Ga", 0.8329, 0.6639, 0.0007], ["Ga", 0.8372, 0.1593, 0.0001], ["N", 0.1713, 0.6643, 0.0142], ["N", 0.3416, 0.0005, 0.0154], ["N", 0.1712, 0.1672, 0.0157], ["N", 0.3358, 0.4987, 0.015], ["N", 0.5024, 0.8319, 0.0114], ["N", 0.5056, 0.3349, 0.0123], ["N", 0.6679, 0.6661, 0.0144], ["N", 0.8379, 0.9972, 0.0156], ["N", 0.6757, 0.1699, 0.015], ["N", 0.8381, 0.5014, 0.0147], ["N", 0.0048, 0.8322, 0.0121], ["N", 0.0015, 0.3333, 0.0122], ["Ga", 0.1675, 0.6659, 0.0568], ["Ga", 0.3346, 0.0001, 0.0575], ["Ga", 0.167, 0.1668, 0.0576], ["Ga", 0.3338, 0.5001, 0.0571], ["Ga", 0.5, 0.8326, 0.0559], ["Ga", 0.5012, 0.3341, 0.0564], ["Ga", 0.6666, 0.6666, 0.0569], ["Ga", 0.8338, 0.9997, 0.0574], ["Ga", 0.6681, 0.1673, 0.0572], ["Ga", 0.8341, 0.5001, 0.0571], ["Ga", 0.0005, 0.8334, 0.0563], ["Ga", 0.0, 0.3333, 0.0562], ["N", 0.0, 0.5, 0.0708], ["N", 0.1667, 0.8333, 0.0708], ["N", 0.0, 0.0, 0.0708], ["N", 0.1667, 0.3333, 0.0708], ["N", 0.3333, 0.6667, 0.0708], ["N", 0.3333, 0.1667, 0.0708], ["N", 0.5, 0.5, 0.0708], ["N", 0.6667, 0.8333, 0.0708], ["N", 0.5, 0.0, 0.0708], ["N", 0.6667, 0.3333, 0.0708], ["N", 0.8333, 0.6667, 0.0708], ["N", 0.8333, 0.1667, 0.0708], ["Ga", 0.0, 0.5, 0.1136], ["Ga", 0.1667, 0.8333, 0.1136], ["Ga", 0.0, 0.0, 0.1136], ["Ga", 0.1667, 0.3333, 0.1136], ["Ga", 0.3333, 0.6667, 0.1136], ["Ga", 0.3333, 0.1667, 0.1136], ["Ga", 0.5, 0.5, 0.1136], ["Ga", 0.6667, 0.8333, 0.1136], ["Ga", 0.5, 0.0, 0.1136], ["Ga", 0.6667, 0.3333, 0.1136], ["Ga", 0.8333, 0.6667, 0.1136], ["Ga", 0.8333, 0.1667, 0.1136], ["N", 0.1667, 0.6667, 0.1277], ["N", 0.3333, 1.0, 0.1277], ["N", 0.1667, 0.1667, 0.1277], ["N", 0.3333, 0.5, 0.1277], ["N", 0.5, 0.8333, 0.1277], ["N", 0.5, 0.3333, 0.1277], ["N", 0.6667, 0.6667, 0.1277], ["N", 0.8333, 1.0, 0.1277], ["N", 0.6667, 0.1667, 0.1277], ["N", 0.8333, 0.5, 0.1277], ["N", 0.0, 0.8333, 0.1277], ["N", 1.0, 0.3333, 0.1277], ["Ga", 0.1667, 0.6667, 0.1705], ["Ga", 0.3333, 1.0, 0.1705], ["Ga", 0.1667, 0.1667, 0.1705], ["Ga", 0.3333, 0.5, 0.1705], ["Ga", 0.5, 0.8333, 0.1705], ["Ga", 0.5, 0.3333, 0.1705], ["Ga", 0.6667, 0.6667, 0.1705], ["Ga", 0.8333, 1.0, 0.1705], ["Ga", 0.6667, 0.1667, 0.1705], ["Ga", 0.8333, 0.5, 0.1705], ["Ga", 0.0, 0.8333, 0.1705], ["Ga", 1.0, 0.3333, 0.1705], ["N", 0.0, 0.5, 0.1845], ["N", 0.1667, 0.8333, 0.1845], ["N", 0.0, 0.0, 0.1845], ["N", 0.1667, 0.3333, 0.1845], ["N", 0.3333, 0.6667, 0.1845], ["N", 0.3333, 0.1667, 0.1845], ["N", 0.5, 0.5, 0.1845], ["N", 0.6667, 0.8333, 0.1845], ["N", 0.5, 0.0, 0.1845], ["N", 0.6667, 0.3333, 0.1845], ["N", 0.8333, 0.6667, 0.1845], ["N", 0.8333, 0.1667, 0.1845], ["Ga", 0.0, 0.5, 0.2273], ["Ga", 0.1667, 0.8333, 0.2273], ["Ga", 0.0, 0.0, 0.2273], ["Ga", 0.1667, 0.3333, 0.2273], ["Ga", 0.3333, 0.6667, 0.2273], ["Ga", 0.3333, 0.1667, 0.2273], ["Ga", 0.5, 0.5, 0.2273], ["Ga", 0.6667, 0.8333, 0.2273], ["Ga", 0.5, 0.0, 0.2273], ["Ga", 0.6667, 0.3333, 0.2273], ["Ga", 0.8333, 0.6667, 0.2273], ["Ga", 0.8333, 0.1667, 0.2273], ["N", 0.1667, 0.6667, 0.2413], ["N", 0.3333, 1.0, 0.2413], ["N", 0.1667, 0.1667, 0.2413], ["N", 0.3333, 0.5, 0.2413], ["N", 0.5, 0.8333, 0.2413], ["N", 0.5, 0.3333, 0.2413], ["N", 0.6667, 0.6667, 0.2413], ["N", 0.8333, 1.0, 0.2413], ["N", 0.6667, 0.1667, 0.2413], ["N", 0.8333, 0.5, 0.2413], ["N", 0.0, 0.8333, 0.2413], ["N", 1.0, 0.3333, 0.2413], ["H", 0.3333, 1.0, 0.2636], ["H", 0.1667, 0.1667, 0.2636], ["H", 0.3333, 0.5, 0.2636], ["H", 0.5, 0.8333, 0.2636], ["H", 0.6667, 0.6667, 0.2636], ["H", 0.6667, 0.1667, 0.2636], ["H", 0.8333, 0.5, 0.2636], ["H", 0.0, 0.8333, 0.2636], ["H", 1.0, 0.3333, 0.2636], ["O", 0.1879, 0.3962, 0.8385], ["O", 0.8225, 0.5737, 0.7102], ["Al", 0.7062, 0.1818, 0.9445], ["O", 0.4484, 0.8964, 0.8047], ["Al", 0.1827, 0.6712, 0.9455], ["Al", 0.9864, 0.7163, 0.7209], ["O", 0.8719, 0.5856, 0.9072], ["O", 0.4455, 0.5115, 0.6528], ["O", 0.6299, 0.644, 0.9083], ["O", 0.18, 0.704, 0.9082], ["Al", 0.5233, 0.1689, 0.6766], ["Al", 0.0183, 0.5978, 0.8882], ["Al", 0.3524, 0.7882, 0.7734], ["O", 0.9922, 0.993, 0.6508], ["O", 0.301, 0.1173, 0.963], ["Al", 0.9667, 0.3515, 0.7645], ["O", 0.6458, 0.2011, 0.8147], ["Al", 0.5048, 0.6826, 0.8922], ["Al", 0.3407, 0.8211, 0.8885], ["Al", 0.0321, 0.6523, 0.7812], ["O", 0.3191, 0.7154, 0.8526], ["Al", 0.8557, 0.9816, 0.9405], ["O", 0.8807, 0.8443, 0.9172], ["Al", 0.8113, 0.9251, 0.8324], ["Al", 0.4886, 0.0716, 0.7967], ["Al", 0.0125, 0.2528, 0.8283], ["O", 0.5726, 0.1643, 0.8646], ["Al", 0.4808, 0.6296, 0.7663], ["O", 0.2983, 0.6324, 0.6543], ["O", 0.2687, 0.1383, 0.748], ["O", 0.3759, 0.1127, 0.8175], ["O", 0.1204, 0.3198, 0.6521], ["Al", 0.3575, 0.0065, 0.9479], ["Al", 0.3309, 0.4604, 0.938], ["O", 0.0146, 0.0464, 0.9617], ["O", 0.7595, 0.6121, 0.8551], ["O", 0.3846, 0.2249, 0.8702], ["O", 0.9832, 0.8551, 0.7023], ["Al", 0.69, 0.1221, 0.8458], ["O", 0.6579, 0.9457, 0.8382], ["O", 0.5981, 0.4599, 0.687], ["O", 0.2908, 0.6081, 0.9584], ["O", 0.5359, 0.0338, 0.6546], ["Al", 0.9186, 0.7137, 0.8328], ["O", 0.507, 0.1215, 0.7595], ["O", 0.963, 0.3389, 0.8024], ["Al", 0.1859, 0.0606, 0.8264], ["Al", 0.6192, 0.6056, 0.8315], ["Al", 0.3447, 0.0366, 0.7382], ["O", 0.3973, 0.2208, 0.6566], ["Mg", 0.2959, 0.8531, 0.6851], ["Mg", 0.3291, 0.3962, 0.8093], ["O", 0.0288, 0.1553, 0.7001], ["Mg", 0.0501, 0.1135, 0.776], ["Al", 0.3875, 0.3159, 0.745], ["Al", 0.8285, 0.7768, 0.7712], ["O", 0.3364, 0.5393, 0.9011], ["Al", 0.4031, 0.0804, 0.8797], ["O", 0.3239, 0.3451, 0.7089], ["Al", 0.1495, 0.3082, 0.7175], ["O", 0.7273, 0.9583, 0.7045], ["O", 0.5518, 0.6553, 0.7066], ["O", 0.0874, 0.873, 0.8202], ["O", 0.0362, 0.5324, 0.7551], ["Al", 0.4852, 0.7784, 0.8315], ["O", 0.492, 0.8266, 0.9007], ["O", 0.8685, 0.8665, 0.8633], ["O", 0.3869, 0.4419, 0.7673], ["O", 0.5297, 0.0639, 0.961], ["O", 0.6548, 0.2302, 0.703], ["Al", 0.4248, 0.3738, 0.6763], ["O", 0.5385, 0.8155, 0.7576], ["O", 0.9315, 0.076, 0.8145], ["O", 0.6182, 0.8186, 0.6518], ["O", 0.4881, 0.6479, 0.8057], ["O", 0.3078, 0.6257, 0.7543], ["O", 0.1969, 0.3257, 0.9616], ["O", 0.1167, 0.2877, 0.8905], ["O", 0.7931, 0.3138, 0.7599], ["O", 0.497, 0.5402, 0.9596], ["Al", 0.5754, 0.8217, 0.7209], ["O", 0.1529, 0.4639, 0.7044], ["O", 0.6665, 0.6546, 0.7547], ["Al", 0.7968, 0.7059, 0.89], ["O", 0.1581, 0.8534, 0.6537], ["O", 0.7128, 0.8323, 0.9603], ["O", 0.7818, 0.6131, 0.9611], ["O", 0.1447, 0.0655, 0.9122], ["O", 0.3011, 0.922, 0.8614], ["O", 0.9928, 0.4941, 0.654], ["O", 0.38, 0.0452, 0.7004], ["Al", 0.6471, 0.5524, 0.7217], ["Mg", 0.8051, 0.3755, 0.8018], ["Al", 0.766, 0.4959, 0.6741], ["O", 0.9016, 0.9452, 0.7583], ["O", 0.8935, 0.0738, 0.9064], ["Al", 0.1348, 0.4843, 0.6666], ["O", 0.5534, 0.6864, 0.8557], ["O", 0.3805, 0.9913, 0.9116], ["O", 0.8544, 0.6685, 0.6532], ["Al", 0.1754, 0.5987, 0.7299], ["O", 0.7248, 0.3423, 0.9603], ["O", 0.1954, 0.1968, 0.8049], ["Al", 0.4737, 0.6754, 0.6721], ["O", 0.0082, 0.5533, 0.9587], ["O", 0.7981, 0.106, 0.9612], ["O", 0.2365, 0.8372, 0.9623], ["O", 0.8698, 0.21, 0.8555], ["Mg", 0.9059, 0.9735, 0.7175], ["O", 0.5238, 0.4202, 0.8254], ["O", 0.6855, 0.3415, 0.652], ["Al", 0.6538, 0.9784, 0.6714], ["Al", 0.6669, 0.6663, 0.9459], ["Al", 0.5022, 0.26, 0.8394], ["Al", 0.841, 0.5074, 0.9426], ["Al", 0.9883, 0.1456, 0.6641], ["O", 0.7837, 0.7651, 0.8107], ["O", 0.7997, 0.2611, 0.9135], ["O", 0.0342, 0.4512, 0.8846], ["Al", 0.9992, 0.8419, 0.665], ["O", 0.9623, 0.7353, 0.7587], ["O", 0.3275, 0.3113, 0.9212], ["O", 0.1923, 0.7137, 0.7992], ["O", 0.1314, 0.7021, 0.7077], ["O", 0.1189, 0.0853, 0.8602], ["Al", 0.1939, 0.4582, 0.8747], ["O", 0.0656, 0.2782, 0.7516], ["O", 0.891, 0.579, 0.806], ["Al", 0.2031, 0.7849, 0.8352], ["O", 0.8205, 0.115, 0.6532], ["O", 0.5691, 0.3793, 0.7403], ["O", 0.0395, 0.6852, 0.8556], ["Al", 0.9315, 0.2497, 0.8936], ["Al", 0.189, 0.1693, 0.9443], ["Al", 0.2336, 0.2162, 0.8882], ["O", 0.2856, 0.8691, 0.7513], ["Al", 0.987, 0.9896, 0.8904], ["Al", 0.645, 0.2656, 0.7392], ["O", 0.4598, 0.8177, 0.6928]]}, "structure_after_r2scan": {"lattice_angstrom": [[9.567, 5.524, 0.0], [-9.567, 5.524, 0.0], [0.0, 0.0, 45.706]], "sites_fractional": [["Ga", 0.9921, 0.4981, 0.6141], ["Ga", 0.1654, 0.8346, 0.6143], ["Ga", 0.9962, 0.9973, 0.6103], ["Ga", 0.1594, 0.3319, 0.6119], ["Ga", 0.3244, 0.6632, 0.6138], ["Ga", 0.3392, 0.173, 0.617], ["Ga", 0.4909, 0.5007, 0.6138], ["Ga", 0.6602, 0.8307, 0.6127], ["Ga", 0.5007, 0.0033, 0.6142], ["Ga", 0.667, 0.3358, 0.6132], ["Ga", 0.8297, 0.6633, 0.613], ["Ga", 0.8251, 0.1623, 0.6137], ["N", 0.1617, 0.6669, 0.5999], ["N", 0.3337, 0.0046, 0.6014], ["N", 0.169, 0.1674, 0.6008], ["N", 0.3251, 0.4986, 0.5987], ["N", 0.4916, 0.832, 0.5998], ["N", 0.4988, 0.3377, 0.6], ["N", 0.662, 0.6643, 0.6003], ["N", 0.8277, 0.9966, 0.5986], ["N", 0.6643, 0.1672, 0.5992], ["N", 0.8312, 0.5008, 0.5986], ["N", 0.997, 0.8309, 0.5991], ["N", 0.9912, 0.3292, 0.5992], ["Ga", 0.166, 0.6666, 0.5574], ["Ga", 0.3338, 0.0012, 0.558], ["Ga", 0.1687, 0.1676, 0.5573], ["Ga", 0.3326, 0.5003, 0.5566], ["Ga", 0.4982, 0.8333, 0.5572], ["Ga", 0.4998, 0.334, 0.5575], ["Ga", 0.6661, 0.6661, 0.5572], ["Ga", 0.8321, 0.9998, 0.5565], ["Ga", 0.6667, 0.1668, 0.5569], ["Ga", 0.8334, 0.4999, 0.5567], ["Ga", 0.9998, 0.8322, 0.5567], ["Ga", 0.9983, 0.3329, 0.5569], ["N", 0.0, 0.5, 0.543], ["N", 0.1667, 0.8333, 0.543], ["N", 0.0, 0.0, 0.543], ["N", 0.1667, 0.3333, 0.543], ["N", 0.3333, 0.6667, 0.543], ["N", 0.3333, 0.1667, 0.543], ["N", 0.5, 0.5, 0.543], ["N", 0.6667, 0.8333, 0.543], ["N", 0.5, 0.0, 0.543], ["N", 0.6667, 0.3333, 0.543], ["N", 0.8333, 0.6667, 0.543], ["N", 0.8333, 0.1667, 0.543], ["Ga", 0.0, 0.5, 0.5002], ["Ga", 0.1667, 0.8333, 0.5002], ["Ga", 0.0, 0.0, 0.5002], ["Ga", 0.1667, 0.3333, 0.5002], ["Ga", 0.3333, 0.6667, 0.5002], ["Ga", 0.3333, 0.1667, 0.5002], ["Ga", 0.5, 0.5, 0.5002], ["Ga", 0.6667, 0.8333, 0.5002], ["Ga", 0.5, 0.0, 0.5002], ["Ga", 0.6667, 0.3333, 0.5002], ["Ga", 0.8333, 0.6667, 0.5002], ["Ga", 0.8333, 0.1667, 0.5002], ["N", 0.1667, 0.6667, 0.4862], ["N", 0.3333, 1.0, 0.4862], ["N", 0.1667, 0.1667, 0.4862], ["N", 0.3333, 0.5, 0.4862], ["N", 0.5, 0.8333, 0.4862], ["N", 0.5, 0.3333, 0.4862], ["N", 0.6667, 0.6667, 0.4862], ["N", 0.8333, 1.0, 0.4862], ["N", 0.6667, 0.1667, 0.4862], ["N", 0.8333, 0.5, 0.4862], ["N", 0.0, 0.8333, 0.4862], ["N", 1.0, 0.3333, 0.4862], ["Ga", 0.1667, 0.6667, 0.4434], ["Ga", 0.3333, 1.0, 0.4434], ["Ga", 0.1667, 0.1667, 0.4434], ["Ga", 0.3333, 0.5, 0.4434], ["Ga", 0.5, 0.8333, 0.4434], ["Ga", 0.5, 0.3333, 0.4434], ["Ga", 0.6667, 0.6667, 0.4434], ["Ga", 0.8333, 1.0, 0.4434], ["Ga", 0.6667, 0.1667, 0.4434], ["Ga", 0.8333, 0.5, 0.4434], ["Ga", 0.0, 0.8333, 0.4434], ["Ga", 1.0, 0.3333, 0.4434], ["N", 0.0, 0.5, 0.4294], ["N", 0.1667, 0.8333, 0.4294], ["N", 0.0, 0.0, 0.4294], ["N", 0.1667, 0.3333, 0.4294], ["N", 0.3333, 0.6667, 0.4294], ["N", 0.3333, 0.1667, 0.4294], ["N", 0.5, 0.5, 0.4294], ["N", 0.6667, 0.8333, 0.4294], ["N", 0.5, 0.0, 0.4294], ["N", 0.6667, 0.3333, 0.4294], ["N", 0.8333, 0.6667, 0.4294], ["N", 0.8333, 0.1667, 0.4294], ["Ga", 0.0, 0.5, 0.3866], ["Ga", 0.1667, 0.8333, 0.3866], ["Ga", 0.0, 0.0, 0.3866], ["Ga", 0.1667, 0.3333, 0.3866], ["Ga", 0.3333, 0.6667, 0.3866], ["Ga", 0.3333, 0.1667, 0.3866], ["Ga", 0.5, 0.5, 0.3866], ["Ga", 0.6667, 0.8333, 0.3866], ["Ga", 0.5, 0.0, 0.3866], ["Ga", 0.6667, 0.3333, 0.3866], ["Ga", 0.8333, 0.6667, 0.3866], ["Ga", 0.8333, 0.1667, 0.3866], ["N", 0.1667, 0.6667, 0.3726], ["N", 0.3333, 1.0, 0.3726], ["N", 0.1667, 0.1667, 0.3726], ["N", 0.3333, 0.5, 0.3726], ["N", 0.5, 0.8333, 0.3726], ["N", 0.5, 0.3333, 0.3726], ["N", 0.6667, 0.6667, 0.3726], ["N", 0.8333, 1.0, 0.3726], ["N", 0.6667, 0.1667, 0.3726], ["N", 0.8333, 0.5, 0.3726], ["N", 0.0, 0.8333, 0.3726], ["N", 1.0, 0.3333, 0.3726], ["H", 0.3333, 1.0, 0.3503], ["H", 0.1667, 0.1667, 0.3503], ["H", 0.3333, 0.5, 0.3503], ["H", 0.5, 0.8333, 0.3503], ["H", 0.6667, 0.6667, 0.3503], ["H", 0.6667, 0.1667, 0.3503], ["H", 0.8333, 0.5, 0.3503], ["H", 0.0, 0.8333, 0.3503], ["H", 1.0, 0.3333, 0.3503], ["Ga", 0.0023, 0.5033, 0.9997], ["Ga", 0.1761, 0.8346, 0.0015], ["Ga", 0.0054, 0.0046, 0.0006], ["Ga", 0.1703, 0.3333, 0.0009], ["Ga", 0.3335, 0.6596, 0.9982], ["Ga", 0.3347, 0.1647, 0.0024], ["Ga", 0.4998, 0.5026, 0.9997], ["Ga", 0.6739, 0.8365, 0.0003], ["Ga", 0.5102, 0.007, 0.0007], ["Ga", 0.674, 0.3351, 0.0004], ["Ga", 0.8319, 0.6636, 0.0006], ["Ga", 0.8362, 0.1601, 0.0002], ["N", 0.1704, 0.6649, 0.0144], ["N", 0.3408, 0.001, 0.0156], ["N", 0.1707, 0.1679, 0.0159], ["N", 0.3357, 0.4999, 0.0151], ["N", 0.5019, 0.8325, 0.0116], ["N", 0.5049, 0.3359, 0.0124], ["N", 0.6678, 0.6668, 0.0146], ["N", 0.8376, 0.9982, 0.0158], ["N", 0.6746, 0.1702, 0.0152], ["N", 0.8377, 0.502, 0.0149], ["N", 0.004, 0.8328, 0.0121], ["N", 0.0011, 0.3341, 0.0124], ["Ga", 0.1673, 0.6659, 0.0568], ["Ga", 0.3346, 0.0001, 0.0575], ["Ga", 0.1668, 0.1669, 0.0575], ["Ga", 0.3337, 0.5003, 0.057], ["Ga", 0.4998, 0.8327, 0.0558], ["Ga", 0.5011, 0.3344, 0.0563], ["Ga", 0.6666, 0.6667, 0.0569], ["Ga", 0.8337, 0.9998, 0.0574], ["Ga", 0.6679, 0.1672, 0.0572], ["Ga", 0.8342, 0.5003, 0.0571], ["Ga", 0.0003, 0.8334, 0.0562], ["Ga", 0.9999, 0.3334, 0.0561], ["N", 0.0, 0.5, 0.0708], ["N", 0.1667, 0.8333, 0.0708], ["N", 0.0, 0.0, 0.0708], ["N", 0.1667, 0.3333, 0.0708], ["N", 0.3333, 0.6667, 0.0708], ["N", 0.3333, 0.1667, 0.0708], ["N", 0.5, 0.5, 0.0708], ["N", 0.6667, 0.8333, 0.0708], ["N", 0.5, 0.0, 0.0708], ["N", 0.6667, 0.3333, 0.0708], ["N", 0.8333, 0.6667, 0.0708], ["N", 0.8333, 0.1667, 0.0708], ["Ga", 0.0, 0.5, 0.1136], ["Ga", 0.1667, 0.8333, 0.1136], ["Ga", 0.0, 0.0, 0.1136], ["Ga", 0.1667, 0.3333, 0.1136], ["Ga", 0.3333, 0.6667, 0.1136], ["Ga", 0.3333, 0.1667, 0.1136], ["Ga", 0.5, 0.5, 0.1136], ["Ga", 0.6667, 0.8333, 0.1136], ["Ga", 0.5, 0.0, 0.1136], ["Ga", 0.6667, 0.3333, 0.1136], ["Ga", 0.8333, 0.6667, 0.1136], ["Ga", 0.8333, 0.1667, 0.1136], ["N", 0.1667, 0.6667, 0.1277], ["N", 0.3333, 1.0, 0.1277], ["N", 0.1667, 0.1667, 0.1277], ["N", 0.3333, 0.5, 0.1277], ["N", 0.5, 0.8333, 0.1277], ["N", 0.5, 0.3333, 0.1277], ["N", 0.6667, 0.6667, 0.1277], ["N", 0.8333, 1.0, 0.1277], ["N", 0.6667, 0.1667, 0.1277], ["N", 0.8333, 0.5, 0.1277], ["N", 0.0, 0.8333, 0.1277], ["N", 1.0, 0.3333, 0.1277], ["Ga", 0.1667, 0.6667, 0.1705], ["Ga", 0.3333, 1.0, 0.1705], ["Ga", 0.1667, 0.1667, 0.1705], ["Ga", 0.3333, 0.5, 0.1705], ["Ga", 0.5, 0.8333, 0.1705], ["Ga", 0.5, 0.3333, 0.1705], ["Ga", 0.6667, 0.6667, 0.1705], ["Ga", 0.8333, 1.0, 0.1705], ["Ga", 0.6667, 0.1667, 0.1705], ["Ga", 0.8333, 0.5, 0.1705], ["Ga", 0.0, 0.8333, 0.1705], ["Ga", 1.0, 0.3333, 0.1705], ["N", 0.0, 0.5, 0.1845], ["N", 0.1667, 0.8333, 0.1845], ["N", 0.0, 0.0, 0.1845], ["N", 0.1667, 0.3333, 0.1845], ["N", 0.3333, 0.6667, 0.1845], ["N", 0.3333, 0.1667, 0.1845], ["N", 0.5, 0.5, 0.1845], ["N", 0.6667, 0.8333, 0.1845], ["N", 0.5, 0.0, 0.1845], ["N", 0.6667, 0.3333, 0.1845], ["N", 0.8333, 0.6667, 0.1845], ["N", 0.8333, 0.1667, 0.1845], ["Ga", 0.0, 0.5, 0.2273], ["Ga", 0.1667, 0.8333, 0.2273], ["Ga", 0.0, 0.0, 0.2273], ["Ga", 0.1667, 0.3333, 0.2273], ["Ga", 0.3333, 0.6667, 0.2273], ["Ga", 0.3333, 0.1667, 0.2273], ["Ga", 0.5, 0.5, 0.2273], ["Ga", 0.6667, 0.8333, 0.2273], ["Ga", 0.5, 0.0, 0.2273], ["Ga", 0.6667, 0.3333, 0.2273], ["Ga", 0.8333, 0.6667, 0.2273], ["Ga", 0.8333, 0.1667, 0.2273], ["N", 0.1667, 0.6667, 0.2413], ["N", 0.3333, 1.0, 0.2413], ["N", 0.1667, 0.1667, 0.2413], ["N", 0.3333, 0.5, 0.2413], ["N", 0.5, 0.8333, 0.2413], ["N", 0.5, 0.3333, 0.2413], ["N", 0.6667, 0.6667, 0.2413], ["N", 0.8333, 1.0, 0.2413], ["N", 0.6667, 0.1667, 0.2413], ["N", 0.8333, 0.5, 0.2413], ["N", 0.0, 0.8333, 0.2413], ["N", 1.0, 0.3333, 0.2413], ["H", 0.3333, 1.0, 0.2636], ["H", 0.1667, 0.1667, 0.2636], ["H", 0.3333, 0.5, 0.2636], ["H", 0.5, 0.8333, 0.2636], ["H", 0.6667, 0.6667, 0.2636], ["H", 0.6667, 0.1667, 0.2636], ["H", 0.8333, 0.5, 0.2636], ["H", 0.0, 0.8333, 0.2636], ["H", 1.0, 0.3333, 0.2636], ["O", 0.1842, 0.3939, 0.8397], ["O", 0.8167, 0.5708, 0.7108], ["Al", 0.7036, 0.1814, 0.9447], ["O", 0.4457, 0.8967, 0.8048], ["Al", 0.1805, 0.6718, 0.9454], ["Al", 0.9821, 0.7117, 0.7214], ["O", 0.8699, 0.5866, 0.9076], ["O", 0.4437, 0.5081, 0.6531], ["O", 0.6278, 0.646, 0.9084], ["O", 0.1776, 0.7059, 0.9084], ["Al", 0.5179, 0.164, 0.6774], ["Al", 0.016, 0.5992, 0.8883], ["Al", 0.3492, 0.7873, 0.7737], ["O", 0.9898, 0.9905, 0.6512], ["O", 0.2995, 0.1177, 0.9633], ["Al", 0.9611, 0.3499, 0.7654], ["O", 0.6409, 0.2035, 0.8157], ["Al", 0.5027, 0.6847, 0.8923], ["Al", 0.3387, 0.8222, 0.8885], ["Al", 0.0295, 0.653, 0.7817], ["O", 0.3174, 0.7176, 0.853], ["Al", 0.855, 0.9819, 0.9405], ["O", 0.8792, 0.8453, 0.9177], ["Al", 0.8075, 0.9257, 0.8327], ["Al", 0.4851, 0.0715, 0.7974], ["Al", 0.0085, 0.254, 0.8289], ["O", 0.57, 0.1632, 0.8656], ["Al", 0.4763, 0.6275, 0.7669], ["O", 0.2981, 0.6299, 0.655], ["O", 0.2641, 0.1346, 0.7483], ["O", 0.3728, 0.1128, 0.8182], ["O", 0.1176, 0.3155, 0.6525], ["Al", 0.3549, 0.0065, 0.9479], ["Al", 0.3316, 0.4609, 0.9378], ["O", 0.0137, 0.0493, 0.962], ["O", 0.7566, 0.6133, 0.8556], ["O", 0.3835, 0.2266, 0.8705], ["O", 0.9807, 0.8513, 0.7028], ["Al", 0.6871, 0.1228, 0.8465], ["O", 0.6547, 0.9467, 0.8388], ["O", 0.5908, 0.4543, 0.688], ["O", 0.2882, 0.609, 0.9588], ["O", 0.5332, 0.0322, 0.6548], ["Al", 0.9155, 0.7153, 0.8333], ["O", 0.502, 0.1175, 0.76], ["O", 0.9596, 0.3413, 0.8033], ["Al", 0.1833, 0.0625, 0.8268], ["Al", 0.616, 0.6057, 0.8319], ["Al", 0.3394, 0.0328, 0.7388], ["O", 0.3944, 0.2182, 0.6569], ["Mg", 0.2907, 0.8488, 0.6862], ["Mg", 0.3258, 0.3964, 0.8099], ["O", 0.0252, 0.1518, 0.7007], ["Mg", 0.0424, 0.1113, 0.7772], ["Al", 0.3819, 0.3121, 0.7459], ["Al", 0.8244, 0.7738, 0.7719], ["O", 0.3351, 0.5411, 0.9017], ["Al", 0.4, 0.0811, 0.8799], ["O", 0.3181, 0.3407, 0.7095], ["Al", 0.1441, 0.3043, 0.7185], ["O", 0.727, 0.9537, 0.7048], ["O", 0.547, 0.6513, 0.7071], ["O", 0.084, 0.8747, 0.8208], ["O", 0.0317, 0.5309, 0.7558], ["Al", 0.4823, 0.7791, 0.8316], ["O", 0.4894, 0.8279, 0.9014], ["O", 0.8659, 0.8682, 0.8637], ["O", 0.3823, 0.44, 0.7676], ["O", 0.5271, 0.0639, 0.9612], ["O", 0.6494, 0.2259, 0.7037], ["Al", 0.4186, 0.3695, 0.677], ["O", 0.5347, 0.8131, 0.7579], ["O", 0.9268, 0.0776, 0.8151], ["O", 0.6165, 0.8147, 0.6518], ["O", 0.4844, 0.6472, 0.8062], ["O", 0.3034, 0.6236, 0.7548], ["O", 0.199, 0.3274, 0.962], ["O", 0.1154, 0.2896, 0.8924], ["O", 0.7874, 0.3115, 0.7608], ["O", 0.4971, 0.5431, 0.9599], ["Al", 0.5747, 0.8192, 0.7215], ["O", 0.1492, 0.4601, 0.705], ["O", 0.6626, 0.6518, 0.7553], ["Al", 0.7949, 0.708, 0.8899], ["O", 0.1546, 0.8498, 0.654], ["O", 0.7136, 0.8331, 0.9608], ["O", 0.7795, 0.6114, 0.9613], ["O", 0.1425, 0.0662, 0.9124], ["O", 0.2973, 0.9227, 0.8618], ["O", 0.9954, 0.4923, 0.6537], ["O", 0.3745, 0.0412, 0.7008], ["Al", 0.6409, 0.5473, 0.7228], ["Mg", 0.8012, 0.3781, 0.8027], ["Al", 0.7585, 0.4942, 0.6749], ["O", 0.8975, 0.9424, 0.7593], ["O", 0.8902, 0.0747, 0.9068], ["Al", 0.1346, 0.4812, 0.6673], ["O", 0.5513, 0.688, 0.856], ["O", 0.3778, 0.9917, 0.9118], ["O", 0.8505, 0.6666, 0.6537], ["Al", 0.1702, 0.5945, 0.7306], ["O", 0.7232, 0.3417, 0.961], ["O", 0.192, 0.1971, 0.8051], ["Al", 0.4733, 0.6729, 0.6725], ["O", 0.0061, 0.5536, 0.9591], ["O", 0.7959, 0.1065, 0.9615], ["O", 0.2354, 0.8375, 0.9627], ["O", 0.8666, 0.2114, 0.8564], ["Mg", 0.9047, 0.9703, 0.7185], ["O", 0.5218, 0.4206, 0.8259], ["O", 0.6837, 0.3424, 0.6524], ["Al", 0.6468, 0.9717, 0.6723], ["Al", 0.6674, 0.6679, 0.9457], ["Al", 0.5014, 0.2606, 0.8395], ["Al", 0.8382, 0.5052, 0.9424], ["Al", 0.9832, 0.1417, 0.6649], ["O", 0.7802, 0.7654, 0.8112], ["O", 0.8, 0.2654, 0.9145], ["O", 0.032, 0.4526, 0.8854], ["Al", 0.9966, 0.8394, 0.6656], ["O", 0.9585, 0.7336, 0.759], ["O", 0.3281, 0.3117, 0.9214], ["O", 0.1895, 0.7146, 0.7998], ["O", 0.1252, 0.6953, 0.7077], ["O", 0.1163, 0.0884, 0.8606], ["Al", 0.1908, 0.4578, 0.8755], ["O", 0.0583, 0.2752, 0.7523], ["O", 0.8883, 0.5813, 0.8065], ["Al", 0.1998, 0.7869, 0.8355], ["O", 0.8157, 0.1104, 0.6535], ["O", 0.5634, 0.3746, 0.7413], ["O", 0.0367, 0.6873, 0.856], ["Al", 0.9297, 0.2513, 0.8942], ["Al", 0.1889, 0.1708, 0.9442], ["Al", 0.2323, 0.2177, 0.8884], ["O", 0.2804, 0.8645, 0.7509], ["Al", 0.9848, 0.9916, 0.8904], ["Al", 0.6397, 0.2618, 0.7399], ["O", 0.4646, 0.8212, 0.6925]]}, "definitions": "The barrier for holes is the channel's valence edge less the insulator's, and that for electrons is the insulator's conduction edge less the channel's. By our own rule, the glass's valence edge passes over one filled level for every 20 anions, which in oxides usually puts it 0.2 to 0.7 eV under the highest, and with nitrogen can put it further. Its conduction edge passes over up to as many empty levels that are spread over fewer than ten atoms.", "run_times": ["r²SCAN and HSE06 on the channel's crystal (4 atoms): 11 s on 16 vCPUs (Intel Xeon).", "melt, quench and vibrations of the glass with PET-MAD, 6 runs (125 atoms): 3,907 to 4,171 s each on 4 vCPUs (AMD EPYC).", "r²SCAN relaxation of the glass in the DFT code, 6 runs (125 atoms): 93 to 195 s each on 16 vCPUs (AMD EPYC).", "levels of the glass in the DFT code, once with HSE06 and twice with dielectric-dependent PBE0, 6 runs (125 atoms): 194 to 330 s each on 16 vCPUs (AMD EPYC).", "melt and quench of the insulator on the channel with PET-MAD, 10 runs (307 atoms): 733 to 1,926 s each on 16 vCPUs (AMD EPYC, Intel Xeon).", "r²SCAN relaxation of the stack in the DFT code, 10 runs (397 atoms): 263 to 582 s each on 16 vCPUs (AMD EPYC, Intel Xeon)."]}